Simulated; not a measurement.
{"formula": "RbZrVF7", "space_group": "Cmcm", "property": "band gap", "method": {"name": "HSE06, without phonons or spin–orbit coupling", "program": "dft", "known_error": "In our tests on 44 magnetic insulators of 3d metals, HSE06 missed the measured gap, mostly an edge of absorption, by 0.7 eV on average, and was usually too wide."}, "notes": ["Excitations within a partly filled d shell can absorb light far below this gap.", "Coordinates of k are in the reciprocal axes of the conventional cell.", "The remaining notes are on the crystal's structure and ground state.", "r²SCAN+U can choose the wrong magnetic order, or give one to a crystal that really has none."], "structure": {"cell": {"a": 6.589, "b": 11.235, "c": 8.202}, "sites": [["Rb", "4a", 0, 0, 0], ["Zr", "4c", 0, 0.3153, 0.25], ["V", "4c", 0, 0.6819, 0.25], ["F", "4c", 0, 0.499, 0.25], ["F", "8f", 0, 0.3103, 0.4975], ["F", "8g", 0.184, 0.1611, 0.25], ["F", "8g", 0.1982, 0.8642, 0.25]], "relaxed_in": "r²SCAN+U (U = 1 eV on V)", "starting_structure": "a calculated one from the Open Quantum Materials Database"}, "values": {"band_gap_eV": 3.41, "gap_type": "indirect", "valence_top_at": "Γ", "conduction_bottom_at": "zone-boundary point k = (0, 1, 0)", "least_direct_gap_eV": 3.47, "least_direct_gap_at": "Γ", "sizes_of_the_largest_moments_within_atomic_spheres_μB": {"V": 2.28}}, "ground_state": {"method": "r²SCAN+U", "program": "dft", "energy_above_hull_meV_per_atom": 23, "band_gap_eV": 2.34, "magnetic_order": "antiferromagnetic"}, "notes_on_the_results": {"notes": ["The remaining notes are on the crystal's structure and ground state.", "Another structure of this formula, one built by analogy with a form of KZrVF₇, in space group Pnna, lies 20 meV per atom below the crystal."]}, "run_times": {"this_property": ["HSE06 single point with band energies (20 atoms, 36 k-points, bands at 4 k-points, spin-polarised): 55 s on 16 vCPUs (Intel Xeon)."]}}